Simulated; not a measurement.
{"what": "The least recoil energy that knocks AlCl off a surface, as in sputtering and in the ion step of plasma atomic layer etching", "surface": "bare Al(111), then modified (added Cl: 9 in the cell, or 10.9 per nm²)", "kick": "It's given to the group AlCl, led by its Al, with ligands that it shared with its neighbours, along the outward normal. All its atoms get the same velocity, whereas a real collision usually hits one. Of a recoil of the Al alone, only 43% would be the motion of the group as a whole, so its threshold could be quite different.", "series": "Other records change the material, its ending, the modifier, its coverage, the kicked atoms or the angle.", "method": "Born–Oppenheimer molecular dynamics in plane-wave PAW DFT, with r²SCAN in VASP, a cutoff of 400 eV and no dipole correction. It has a shifted 2×2 mesh, Gaussian smearing of 0.2 eV, whose free energy it follows, and the PAW files Al and Cl.", "search": "The kicked atoms are given one common velocity, and the rest start still, at 0 K. Velocity Verlet moves them on VASP's forces, with no thermostat and a time step that keeps each move under about 0.1 Å. As bonds stretch, the electrons are solved again from spin-polarised starts, and a lower state is taken. A trial near the threshold then goes back to about where that state became the lower. The energy that it still gains is added to the outward motion of the kicked atoms and their ligands. A trial ends once the leading atom has turned back, or has come clear, with whatever it carries, by 2.5 Å more than the covalent radii's sum and at least 4 Å, or by 0.8 Å less once it's over the whole slab and pulled by under 0.2 eV/Å. One that does neither in 1.6 ps or 700 steps, or that nears the slab's next image, counts as not leaving. One that is clear counts as leaving if it has energy to spare. That is its kinetic energy along the normal, less the binding that remains and the numerical drift of the total energy, of which a hot molecule, or one with atoms that weren't kicked, is charged only its rise's share. The binding comes from the slab and the fragment calculated apart, each neutral and as it stands. Kicks are tried until one that takes it off and one that doesn't lie within 6%. That assumes that a stronger kick never does less, which can fail where the atom runs into others or can take them with it. Where that seemed likely, a weaker kick was tried too.", "limits": "This is one site and one direction, and counts only the first flight. What leaves is taken to be neutral, and the electrons stay in their lowest state that was found. Their total spin is free to change, which a real flight may be too quick for, and would then cost more. There are no vibrations, which would spread the threshold, and no spin–orbit coupling, which would lower it for a heavy open-shell atom. It isn't the ion energy at which sputtering begins, since an ion passes on only part of its energy, and that has to be turned outwards.", "check_against_measurements": "Three thresholds in r²SCAN were checked against electron-beam damage. A threshold's largest part is the energy to free an atom, which was checked by 24 elements' cohesive energies, without zero-point or spin–orbit terms. In r²SCAN those are a mean of 0.36 eV (6%) off, and the differences between elements 0.51 eV (25%), of which 94% have the right sign. The three thresholds meet the marks that were set beforehand, but those differences miss theirs, of 20%, so a comparison between elemental solids is rough. Al's own cohesive energy is 3.61 eV, 6.5% over the measured one (Kittel, 2005). Its bonds to other elements weren't checked.", "slab": "Al₆₀Cl₉, over 83 Å². The slab was cut from the bulk crystal, with 5 atomic layers. The lowest 2 are held at the bulk's places. The modified layer is the lowest, in r²SCAN+rVV10 in our DFT code, of those that learned potentials proposed after 9,635 trial structures. A plasma leaves a layer that is less ordered, and often thicker. Its lattice is r²SCAN+rVV10's, from our DFT code. Its free atoms were relaxed in r²SCAN in VASP, to a largest force of 0.04 eV/Å.", "threshold_in_r²SCAN": {"eV": 3.06, "between_eV": [2.986, 3.125], "found": "as the middle of those two kicks, to within 2.3%", "the_Al_leaves_just_above_it_as": "AlCl", "ratio_to_the_frozen_removal_energy": 1.21}, "the_kicked_atoms": {"about": "In r²SCAN, before the kick. Bonds are judged by distance, up to 1.25 times the covalent radii's sum, but none is counted between a compound's cations, and only one for an H on a non-metal. Bader's charges scatter by about 0.1 e between like atoms.", "kicked_mass_Da": 62.4, "depth_of_the_Al_under_the_highest_atom_Å": 5.66, "bonds_to_the_rest_Å": {"Al–Al": [2.72, 2.75, 2.77, 2.78, 2.78, 2.85, 2.9], "Cl–Al": [2.37]}, "bonds_within_the_group_Å": {"Al–Cl": [2.34]}, "in_the_way": "Going straight, a kicked Al would pass 2.41 Å from Cl 63. They're 3.50 Å apart at rest, and their covalent radii sum to 2.23.", "Bader_charges_e": {"the_kicked_Al": 0.26, "the_whole_group": -0.61, "mean_of_the_atoms_that_hold_it": {"Al": 0.17}}}, "frozen_removal_energy": {"about": "The energy to take the kicked atoms far away with every atom frozen, theirs and the slab's, as single points on the r²SCAN structure. The slab and the free atoms are each neutral, and each the lowest that a few starting spins led to. The other methods start from r²SCAN's electronic states, and only rVV10 has long-range dispersion. Nothing relaxes, so it's more than a desorption energy.", "eV": {"r²SCAN": 2.52, "r²SCAN+rVV10": 2.85, "PBEsol": 2.64, "RPBE": 1.62}, "the_methods": "agree that it costs energy", "spread_eV": 1.24, "spread_%_of_r²SCAN's": 49.1, "moments_in_r²SCAN_μB": {"free AlCl": 0, "the slab that is left": 0.0}}, "trials_in_r²SCAN": [{"kick_eV": 2.727, "outcome": "the Al turned back", "after_fs": 302, "steps_calculated": 81, "highest_rise_of_the_group's_centre_Å": 3.19, "drift_of_the_total_energy_%_of_the_kick": -2.6}, {"kick_eV": 2.986, "outcome": "the Al turned back", "after_fs": 422, "steps_calculated": 113, "highest_rise_of_the_group's_centre_Å": 3.97, "drift_of_the_total_energy_%_of_the_kick": -1.9}, {"kick_eV": 3.125, "outcome": "AlCl leaves", "after_fs": 477, "steps_calculated": 128, "highest_rise_of_the_group's_centre_Å": 6.06, "kinetic_energy_along_the_normal_eV": 0.29, "binding_that_remains_eV": 0.04, "spare_eV": 0.27, "drift_of_the_total_energy_%_of_the_kick": -0.6}, {"kick_eV": 3.27, "outcome": "AlCl leaves", "after_fs": 372, "steps_calculated": 102, "highest_rise_of_the_group's_centre_Å": 5.6, "kinetic_energy_along_the_normal_eV": 0.4, "binding_that_remains_eV": 0.05, "spare_eV": 0.43, "drift_of_the_total_energy_%_of_the_kick": -2.1}, {"kick_eV": 3.829, "outcome": "AlCl leaves", "after_fs": 286, "steps_calculated": 88, "highest_rise_of_the_group's_centre_Å": 5.76, "kinetic_energy_along_the_normal_eV": 0.79, "binding_that_remains_eV": 0.04, "spare_eV": 0.82, "drift_of_the_total_energy_%_of_the_kick": -1.7}], "the_slowest_flight_that_left": {"about": "In r²SCAN, after the kick of 3.125 eV. The rise, the kinetic energy and the pull are along the normal, for the centre of mass of the kicked atoms with any ligands that hung on them, less any that have broken away. Their moment is that within the PAW spheres, which hold only part of it.", "columns": ["fs", "rise_Å", "kinetic_energy_eV", "the_cell's_potential_energy_eV", "pull_back_eV_per_Å", "moment_μB"], "rows": [[17.06, 0.51, 2.65, 0.44, 1.29, 0.0], [36.17, 1.03, 2.06, 0.89, 1.0, 0.0], [57.13, 1.52, 1.62, 1.17, 0.8, 0.0], [81.34, 2.03, 1.2, 1.37, 0.8, 0.0], [111.74, 2.56, 0.78, 1.63, 0.76, 0.0], [145.71, 3.02, 0.47, 1.81, 0.57, 0.0], [192.46, 3.51, 0.28, 2.16, 0.34, 0.0], [254.79, 4.02, 0.19, 2.49, -0.03, 0.0], [317.13, 4.53, 0.27, 2.43, -0.14, 0.0], [367.77, 5.01, 0.31, 2.4, -0.03, 0.0], [418.42, 5.51, 0.3, 2.35, 0.02, 0.0], [472.96, 6.03, 0.29, 2.29, -0.01, 0.0]], "hardest_pull_eV_per_Å": 1.29, "at_a_rise_of_Å": 0.51, "as_AlCl_comes_clear": {"angle_from_the_normal_deg": 6, "kinetic_energy_of_its_sideways_motion_eV": 0.0, "kinetic_energy_of_its_rotation_and_vibration_eV": 0.04, "kinetic_energy_of_the_slab_eV": 0.47, "largest_move_of_an_atom_of_the_slab_Å": 1.08}}, "tests_of_the_method": {"The frozen removal energy in r²SCAN on a shifted 4×4 mesh": {"eV": 2.55, "difference_eV": 0.03, "difference_%": 1.2}}, "structure": {"about": "In Å, with atoms counted from 0.", "cell": [[9.77, 0.0, 0.0], [-4.885, 8.461, 0.0], [0.0, 0.0, 28.8]], "symbols": ["Al", "Al", "Al", "Al", "Al", "Al", "Al", "Al", "Al", "Al", "Al", "Al", "Al", "Al", "Al", "Al", "Al", "Al", "Al", "Al", "Al", "Al", "Al", "Al", "Al", "Al", "Al", "Al", "Al", "Al", "Al", "Al", "Al", "Al", "Al", "Al", "Al", "Al", "Al", "Al", "Al", "Al", "Al", "Al", "Al", "Al", "Al", "Al", "Al", "Al", "Cl", "Al", "Al", "Al", "Al", "Al", "Al", "Al", "Al", "Al", "Al", "Cl", "Cl", "Cl", "Cl", "Cl", "Cl", "Cl", "Cl"], "positions": [[-1.628, 2.82, 2.0], [-1.628, 5.64, 2.0], [-4.071, 7.051, 2.0], [0.814, 1.41, 2.0], [0.814, 4.23, 2.0], [3.256, 0.0, 2.0], [3.256, 2.82, 2.0], [3.256, 5.64, 2.0], [0.814, 7.051, 2.0], [5.699, 1.41, 2.0], [5.699, 4.23, 2.0], [8.141, 0.0, 2.0], [-0.814, 1.41, 4.303], [-0.814, 4.23, 4.303], [-3.256, 5.64, 4.303], [1.628, 0.0, 4.303], [1.628, 2.82, 4.303], [-0.814, 7.051, 4.303], [4.071, 1.41, 4.303], [4.071, 4.23, 4.303], [1.628, 5.64, 4.303], [6.513, 0.0, 4.303], [6.513, 2.82, 4.303], [4.071, 7.051, 4.303], [-0.008, -0.027, 6.645], [-0.038, 2.79, 6.667], [-2.469, 4.196, 6.718], [-2.449, 7.021, 6.645], [2.434, 1.424, 6.672], [-0.031, 5.615, 6.649], [-4.098, 7.058, 8.948], [0.803, 1.426, 9.015], [3.241, 0.019, 8.956], [0.831, 4.207, 8.978], [1.618, 2.805, 11.471], [4.877, 0.009, 6.67], [4.869, 2.813, 6.691], [2.439, 4.208, 6.669], [2.441, 7.019, 6.671], [7.302, 1.403, 6.665], [4.883, 5.589, 6.66], [0.811, 7.048, 8.939], [5.679, 1.458, 9.057], [3.275, 2.84, 9.134], [3.283, 5.622, 9.06], [8.159, 0.001, 8.987], [1.565, 5.68, 11.235], [6.516, -0.023, 11.219], [4.067, 1.366, 11.349], [3.126, 7.919, 15.009], [3.814, 7.927, 16.972], [-1.663, 2.796, 9.143], [-1.648, 5.586, 9.037], [-3.22, 5.735, 11.309], [1.634, -0.002, 11.331], [-0.791, 1.331, 11.483], [-0.758, 4.195, 11.373], [-0.795, 7.099, 11.226], [5.684, 4.231, 9.17], [-1.763, 10.374, 14.844], [4.067, 6.976, 11.455], [-0.065, 10.713, 13.426], [-2.335, 4.525, 13.104], [4.23, 6.373, 13.852], [-1.219, 1.362, 14.044], [-1.135, 10.917, 16.745], [1.71, 3.352, 13.989], [2.347, -0.031, 14.544], [1.08, 7.509, 14.672]], "held_atoms": [0, 1, 2, 3, 4, 5, 6, 7, 8, 9, 10, 11, 12, 13, 14, 15, 16, 17, 18, 19, 20, 21, 22, 23], "kicked_atoms": [53, 62], "direction_of_the_kick": [0, 0, 1], "moves_of_over_0.2_Å_by_the_end_of_the_trial_at_3.125_eV": {"Al 49": [0.34, 0.07, -0.06], "Cl 50": [0.45, -0.2, -0.13], "Al 53": [2.26, -1.26, 6.58], "Al 55": [-0.06, 0.24, -0.05], "Al 58": [0.01, 0.07, -0.26], "Al 59": [0.34, 0.43, -0.02], "Al 60": [-0.11, 0.25, -0.09], "Cl 61": [0.24, 0.18, -0.16], "Cl 62": [0.51, 1.64, 5.67], "Cl 63": [0.28, 0.16, -0.25], "Cl 64": [0.28, 0.11, 0.01], "Cl 65": [0.52, 0.9, -0.29], "Cl 66": [0.26, 0.24, -0.2], "Cl 67": [0.29, 0.45, 0.36], "Cl 68": [0.37, -0.05, -0.03]}}, "run_times": ["r²SCAN relaxation in VASP (69 atoms): 2,121 s on 32 vCPUs (Intel Xeon).", "single point in VASP (r²SCAN), 7 runs (67 to 69 atoms): 187 to 623 s each on 32 vCPUs (AMD EPYC, Intel Xeon).", "single points of a free atom or molecule in VASP, in several spin states (r²SCAN), 4 runs (2 atoms): 31 to 45 s each on 16 vCPUs (AMD EPYC, Intel Xeon).", "a leg of a r²SCAN trajectory in VASP, 7 runs (69 atoms): 1,045 to 6,542 s each on 32 vCPUs (AMD EPYC, Intel Xeon).", "single points in VASP (r²SCAN, r²SCAN+rVV10, PBEsol, RPBE), 2 runs (67 to 69 atoms): 223 to 248 s each on 32 vCPUs (AMD EPYC).", "single points of a free atom or molecule in VASP, in several spin states (r²SCAN, r²SCAN+rVV10, PBEsol, RPBE) (2 atoms): 74 s on 16 vCPUs (AMD EPYC).", "r²SCAN single point in VASP, with Bader's charges by critic2 (69 atoms): 221 s on 32 vCPUs (AMD EPYC)."]}